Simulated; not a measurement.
{"formula": "K2FeP2O7", "space_group": "P-42_1m", "property": "lattice thermal conductivity", "of": {"temperature_K": 300}, "method": {"name": "the phonons' Boltzmann equation with three-phonon, four-phonon and isotope scattering but none by spins, and wave-like tunnelling between branches, on forces from r²SCAN+U", "program": "The DFT code, phono3py 4.13 and FourPhonon 1.3, with our own scripts for the force constants", "known_error": "In our tests near 300 K, some in PBEsol, crystals that were too anharmonic for this method or had imaginary modes came out at 0.3 to 4 times the measured value."}, "notes": ["The forces are those of the antiferromagnetic state that was calculated, at 0 K. Heat that the spins carry is left out, and so is their scattering of phonons. That scattering would lower the lattice's part, above all where the spins are disordered. In our test at 300 K, MnF₂, MnO and MnTe, and NiO and Fe₂O₃ with a U, came out at 0.7 to 1.4 times their measured conductivities, but Cr₂O₃ at 3.4 times.", "An element's sites are numbered in the order in which the structure lists them.", "Wavevectors q are in the reciprocal axes of the conventional cell.", "The remaining notes are on the crystal's structure and ground state.", "In our tests on oxides, the gap in r²SCAN with a U missed measured ones by 0.5 eV on average, and was about as often too wide as too narrow.", "r²SCAN+U can choose the wrong magnetic order, or give one to a crystal that really has none."], "caution": "Some of these results are doubtful; see the notes after them.", "values": {"conductivity_W_per_m_K": null}, "structure": {"cell": {"a": 8.118, "c": 5.511}, "sites": [["K", "4e", 0.1656, 0.6656, 0.4897], ["Fe", "2a", 0, 0, 0], ["P", "4e", 0.3665, 0.8665, 0.0389], ["O", "2c", 0, 0.5, 0.863], ["O", "4e", 0.3643, 0.8643, 0.7675], ["O", "8f", 0.0763, 0.2068, 0.8385]], "relaxed_in": "r²SCAN+U (U = 2.5 eV on Fe)", "starting_structure": "a measured one from the Crystallography Open Database"}, "ground_state": {"method": "r²SCAN+U", "program": "dft", "energy_above_hull_meV_per_atom": 0, "magnetic_order": "antiferromagnetic"}, "notes_on_the_results": {"notes": ["The conductivity isn't settled, since the calculation gives its phonons a mean width of 8.7% of their frequencies, which is too wide for the method, whose limit is 8%. That width may be the method's error, since the crystal has stiff bonds, with phonons up to 1235 cm⁻¹, and where such bonds swing, as in a molecular ion, this method can overstate four-phonon scattering. Without four-phonon scattering, whose calculated rates are unsure once they are so high, the mean width would be 4.6%. The fitted force constants give no imaginary phonon.", "The solution itself came to 0.93 W/(m K), as a mean over directions. That and the figures below may be far off, and count as no values. In our tests, crystals that were too anharmonic mostly came out at 0.4 to 0.9 times their measured conductivities, but CuI at 4 times. The force constants were fitted to the forces in 58 randomly displaced supercells, with Born charges found by perturbation theory with PBEsol+U, on the crystal as relaxed in that, with a U of 3.5 eV on Fe.", "By direction, the solution came to 1.05 W/(m K) in the plane of a and b, and 0.67 along c.", "The heat capacity is 1.92 MJ/(m³ K). In displacements as large as classical thermal motion's, the cubic forces are 14% of the harmonic ones. The strongest bonds set that figure, which says little of a loosely held atom. Over all the modes, most of which carry little heat, the phonons' widths are on average 8.7% of their frequencies, and would be 4.6% without four-phonon scattering. Four-phonon collisions make 32% of the scattering of those that carry the heat.", "Half of the heat is carried by phonons below 49 cm⁻¹, and nine tenths below 411, in a spectrum that reaches 1235 and whose widest gap runs from 696 to 895. Half is carried by free paths of over 3.9 nm, in modes that hold 0.82% of the heat capacity. Half is carried by phonons that are faster than 2.5 km/s, and half by those that live longer than 1.5 ps. These medians follow whichever modes still carry the heat, so more scattering can raise them.", "By frequency, in steps of 100 cm⁻¹ from zero, the shares of the heat are 68, 9, 10, 3, 4 and 4%, with 2% above 600. By branch, counted from the lowest at each wavevector, the first 6 carry 23, 21, 15, 3, 1 and 2%, and the other 66 together 36%.", "These are the 8 modes with the largest shares of the heat on this mesh of 225 wavevectors, each with its number of equivalent wavevectors, its frequency, speed and lifetime, and their joint share: branch 1 at q = (1/5, 0, 1/9), ×8, 29 cm⁻¹, 2.6 km/s, 9.6 ps, 8.2%; branch 3 at q = (1/5, 0, 0), ×4, 46 cm⁻¹, 4.6 km/s, 3.8 ps, 6.6%; branch 3 at q = (0, 0, 1/9), ×2, 31 cm⁻¹, 4.5 km/s, 8.7 ps, 5.4%; branch 2 at q = (1/5, 0, 1/9), ×8, 32 cm⁻¹, 2.8 km/s, 4.8 ps, 4.8%; branch 2 at q = (1/5, 0, 0), ×4, 27 cm⁻¹, 3.0 km/s, 4.8 ps, 3.5%; branch 1 at q = (1/5, 1/5, 1/9), ×8, 36 cm⁻¹, 2.5 km/s, 4.5 ps, 3.2%; branch 1 at q = (1/5, 0, 0), ×4, 21 cm⁻¹, 2.6 km/s, 5.5 ps, 3.0%; branch 2 at q = (1/5, 1/5, 0), ×4, 34 cm⁻¹, 2.6 km/s, 6.4 ps, 2.9%. The modes nearest Γ also stand for the longer waves that the mesh misses, so their shares, and those of the lowest frequencies, depend on the mesh. The four-phonon rates are sampled at random, so the lifetime and share of a mode that is scattered mostly that way can be far off.", "It would be 39% higher without four-phonon scattering, the same with one isotope of each element, and the same by relaxation times. Tunnelling between modes gives 46% of it, or 0.43 W/(m K), which is left out of the shares of the heat above. Our own correction for the longest sound waves, which phono3py's mesh samples poorly, gives 9% of the conductivity. In grains of 100 nm, whose walls scatter every phonon, it is 0.88 W/(m K), or 95% as much. That includes 0.43 W/(m K) of tunnelling, which was calculated again with the walls' scattering added to the modes' widths. Of the heat in those grains, tunnelling aside, half is carried below 55 cm⁻¹ and nine tenths below 425, and the lowest three branches carry 55%. With tunnelling, the conductivity within such a grain is 1.01 W/(m K) along a, 1.01 along b and 0.61 along c. Tunnelling isn't calculated again for the mean values without four-phonon scattering and with one isotope of each element, but is held at 0.43 W/(m K).", "By the fitted force constants, the lowest optical mode at Γ is 67 cm⁻¹, with 68% of its kinetic energy on O (41% on O3 and 23% on O1) and 14% on Fe; and the lowest mode of the waves that double the cell, at X, is 48 cm⁻¹, with 51% of its kinetic energy on O (30% on O3 and 12% on O1), 19% on K, 17% on P and 14% on Fe. A mode can be low because its atoms are heavy, so these shares needn't show which atom is held most loosely.", "At 300 K its phonons are strongly damped. Heat then also shifts their frequencies, which is left out, and can change the value by a third or more. The widths and the four-phonon share may be too high, and the conductivity too low, since the crystal has stiff bonds, with phonons up to 1235 cm⁻¹, and where such bonds swing, as in a molecular ion, this method can overstate four-phonon scattering.", "A separate calculation of its harmonic spectrum, by frozen waves, found no imaginary mode at its own wavevectors.", "The remaining notes are on the crystal's structure and ground state.", "Learned potentials relaxed some other structures of this formula and put them higher, and DFT didn't calculate them, so one may still be lower."]}, "run_times": {"this_property": ["Drawing of randomly displaced supercells: 2 s on 4 vCPUs (AMD EPYC).", "r²SCAN+U single point, 62 runs (spin-polarised): from 20 s (96 atoms, 2 k-points) to 2.5 min (120 atoms, 2×2×2 k-mesh) on 16 vCPUs (AMD EPYC), summing to 46 min.", "PBEsol+U single point, 4 runs (24 atoms, spin-polarised): from 14 s (16 k-points, light settings) to 21 s (24 k-points) on 4 vCPUs (AMD EPYC), summing to 67 s.", "PBEsol+U single point (24 atoms, 175 k-points, spin-polarised): 19 s on 16 vCPUs (AMD EPYC).", "PBEsol+U search for the lowest filling of the orbitals, 2 runs (24 atoms, 8 k-points, spin-polarised, light settings): 15 to 38 s each on 4 vCPUs (AMD EPYC).", "PBEsol+U relaxation (24 atoms, 24 k-points, spin-polarised, 6 steps): 17 s on 16 vCPUs (AMD EPYC).", "PBEsol+U single point with band energies, 2 runs (24 atoms, 175 k-points, spin-polarised): 23 s (bands at 16 k-points) and 37 s (bands at 42 k-points) on 16 vCPUs (AMD EPYC).", "PBEsol+U DFPT permittivity and Born charges with their ground state (24 atoms, 24 k-points, further k-points of its own for the field's response, spin-polarised): 38 s on 16 vCPUs (AMD EPYC).", "phono3py and FourPhonon, phonon Boltzmann transport with three-phonon scattering and randomly sampled four-phonon processes, after a fit of force constants to given forces (24 atoms, 225 three-phonon q-points): 3.1 min on 16 vCPUs (AMD EPYC).", "Together these used 14 vCPU-hours."]}}